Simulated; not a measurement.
{"formula": "Mg2GaSbN4", "space_group": "Pmn2_1", "property": "point defect", "of": {"defect": "Nd on Mg's site"}, "method": {"name": "r²SCAN supercell at one k-point, searched from several starting structures in PBEsol, corrected for its size, and set against HSE06's band edges, with the 4f electrons of Nd held in the core, as many as Nd³⁺ has", "program": "VASP 6.6.1, with our DFT code for the band edges and the permittivity, and pydefect 0.10.1 for the correction", "known_error": "This sort of defect wasn't checked systematically, but donors' levels deeper than 0.1 eV were 0.4 eV from measured ones on average, and anion vacancies' 0.6 eV; any level at which the 4f shell of Nd gains or loses an electron is missing, and so is any charge that needs one; formation energies were 0.5 eV off for Schottky and Frenkel pairs, nearly all in halides, and a like calculation of neutral oxygen vacancies was 0.8 eV off."}, "notes": ["Charges from +1 to −1 were calculated, in a supercell of 64 atoms whose images lie 10.3 Å apart. There, at one mean-value k-point, away from Γ, VASP relaxed eleven defect structures with PBEsol, and then, with r²SCAN, the best at each charge that the defect held. A relaxation stops, often at its first step in the second functional, once it is predicted to gain under 4 meV more in the first or 8 meV in the second, and that gain is counted. One that runs out of steps may have up to 50 meV left. The size correction (after Kumagai and Oba) uses a static permittivity of 7.9 to 9.8 by axis.", "The remaining notes are on the crystal's structure and ground state.", "The gap in r²SCAN is typically 20 to 30% too narrow, by our tests."], "caution": "Some of these results are doubtful; see the notes after them.", "values": {"host_band_gap_eV": 2.64, "stable_charges": [1, 0], "transition_levels": [{"charges": "+1/0", "above_valence_band_eV": 2.61, "below_conduction_band_eV": 0.03, "kind": "shallow donor"}], "formation_energy_with_fermi_level_at_valence_band_top_eV": {"+1": -0.18, "0": 2.42}, "formation_energy_with_fermi_level_in_mid_gap_eV": 1.14, "growth_for_these_energies": {"chemical_potentials_from_elements_at_0_K_eV": {"Nd": -3.11, "Mg": -1.49}, "in_equilibrium_with": ["elemental Sb", "solid Mg₂SbN₃ from the Materials Project", "solid Mg₃N₂ from the Materials Project", "solid NdN from the Materials Project"]}}, "structure": {"cell": {"a": 6.55, "b": 5.872, "c": 5.34}, "sites": [["Mg", "4b", 0.2497, 0.1658, 0], ["Ga", "2a", 0, 0.3377, 0.4949], ["Sb", "2a", 0, 0.6579, 0.9945], ["N", "2a", 0, 0.3436, 0.1298], ["N", "2a", 0, 0.6499, 0.6212], ["N", "4b", 0.2482, 0.1757, 0.6063]], "relaxed_in": "r²SCAN", "starting_structure": "a calculated one from the Alexandria database"}, "ground_state": {"method": "r²SCAN", "program": "our DFT code", "energy_above_hull_meV_per_atom": 0, "magnetic_order": "none"}, "notes_on_the_results": {"notes": ["Aligned by the mean electrostatic potential, HSE06's valence-band top lies 0.58 eV below r²SCAN's, and its conduction-band bottom 0.20 eV above r²SCAN's, whose gap is 1.86 eV with the supercell's settings. These values leave out spin–orbit coupling, which hardly changes the ground state's gap. Unless it is said below, a deep level stays put while those edges move, so its depth changes by that edge's shift.", "The level (+1/0) is shallow: no deeper state of its electron was found by a search that began in PBEsol, and a hydrogen-like model with a calculated band mass of 0.2 free-electron masses binds it by roughly 0.034 eV.", "At a charge of +1, it has 4 N at 2.28 to 2.35 Å, where Mg had 4 N at 2.06 to 2.10 Å.", "By these energies the crystal can't form from N₂ at 1000 K and 1 bar (−1.03 eV for N), so the growth that needs the least of that gas is taken, whether or not it is the best.", "The 4f electrons of Nd are held in the core, so any band edge, level or trapping that they would bring is left out. At a charge of −1 the extra electrons spread widely from each of the search's usual starting structures that settled in PBEsol, whose conduction band lies too low. So four distorted starting structures were relaxed again at a k-point where that band lies 0.68 eV higher. The lowest structure that kept those electrons localised was relaxed in r²SCAN at the usual k-point, and kept them there too.", "With the Fermi level at the valence-band top, the formation energy is 6.42 eV at a charge of −1. By these runs that charge is never stable, and in a larger cell the defect may not keep it.", "With the Fermi level less than 0.18 eV above the valence-band top its energy is below zero, so it would form until it had pushed the Fermi level back.", "Only the nearest neighbours are listed, so longer bonds may be left out. HSE06 often makes so wide a gap too narrow, by a few tenths of an eV or, in the widest, by over 2 eV, so levels may lie further from one edge or both than is given, and one just inside the true gap may be missed. The edges' error also passes into the formation energies of charged states, and of those with a shallow or localised carrier."]}, "run_times": {"this_property": ["Our DFT code, r²SCAN single point (16 atoms, 48 k-points): 5 s on 4 vCPUs (AMD EPYC 9R45).", "Our DFT code, HSE06 single point with band energies (16 atoms, 54 k-points, bands at 2 k-points): 60 s on 16 vCPUs (AMD EPYC).", "Our DFT code, r²SCAN single point with band energies (16 atoms, 108 k-points, bands at 4 k-points): 16 s on 4 vCPUs (AMD EPYC).", "Our DFT code, r²SCAN DFPT Γ-point phonons, permittivity and Born charges with their ground state (16 atoms, 72 k-points, 336-point k-mesh for the density and further k-points of its own for the field's response): 1.8 min on 16 vCPUs (AMD EPYC).", "pydefect, finite-size charge corrections, 11 runs: 2 s each on 4 vCPUs (Intel Xeon), summing to 22 s.", "Its runs, timed or not, include those on the perfect crystal, and any on an element, but not those behind its hull of competing phases."]}}